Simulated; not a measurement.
{"formula": "Ca3Ru2Zn9", "space_group": "Immm", "property": "plasma frequency and Fermi velocity", "method": {"name": "r²SCAN", "program": "The DFT code and BoltzTraP2 26.3.1", "known_error": "In our tests on 28 metals, its plasma frequencies missed the measured ones by 13% in the median and were mostly too high, most of all in the magnets Fe and FeSn, at 1.7 and 2.6 times the measured."}, "notes": ["BoltzTraP2 interpolated the bands from 1031 irreducible k-points. The sums over the Fermi surface are at 300 K, without spin–orbit coupling. The plasma frequency is Drude's, unscreened. All electrons are taken to have one mean free path λ, which isn't calculated. Correlations that make electrons heavier are left out."], "values": {"plasma_frequency_eV": 3.24, "rms_fermi_velocity_1e5_m_per_s": 4.36, "resistivity_times_mean_free_path_1e-16_ohm_m2": 22.2, "lowest_plasma_frequency_eV": 1.81, "highest_plasma_frequency_eV": 4.75, "resistivity_times_mean_free_path_along_best_axis_1e-16_ohm_m2": 10.9, "resistivity_times_mean_free_path_along_worst_axis_1e-16_ohm_m2": 60.5}, "structure": {"cell": {"a": 4.262, "b": 9.241, "c": 12.724}, "sites": [["Ca", "2a", 0, 0, 0], ["Ca", "4i", 0, 0, 0.3018], ["Ru", "4h", 0, 0.1781, 0.5], ["Zn", "2d", 0.5, 0, 0.5], ["Zn", "8l", 0, 0.2789, 0.117], ["Zn", "8l", 0, 0.3557, 0.3443]], "relaxed_in": "r²SCAN", "starting_structure": "a calculated one from the Alexandria database"}, "ground_state": {"method": "r²SCAN", "program": "dft", "energy_above_hull_meV_per_atom": 28, "magnetic_order": "none"}, "notes_on_the_results": {"notes": ["The plasma frequency is 4.75 eV along a, 2.40 along c and 1.81 along b, with a root mean square of 3.24. On their own k-mesh, these sums have 0.38 states per eV and atom at the Fermi level.", "The resistivity times λ is 10.9 × 10⁻¹⁶ Ω m² along a, 37.1 along c and 60.5 along b, with a harmonic mean of 22.2."]}, "run_times": {"this_property": ["r²SCAN single point with band energies, 7 runs (14 atoms, 189 k-points): from 10 s (bands at 60 k-points) to 54 s (bands at 1,031 k-points) on 16 vCPUs (AMD EPYC), summing to 3.8 min.", "BoltzTraP2, band interpolation and Boltzmann transport, 4 runs (14 atoms): from 3 s (7 bands, 60 irreducible k-points) to 9 s (8 bands, 1,031 irreducible k-points) on 4 vCPUs, summing to 24 s.", "Together these used 62 vCPU-minutes."]}}